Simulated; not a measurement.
{"formula": "Mg2IrPd", "space_group": "P4/mmm", "property": "optical response and colour of a metal", "method": {"name": "r²SCAN", "program": "dft", "known_error": "In our tests on 21 metals, its reflectance near 633 nm missed the measured one by 4 percentage points in the median, but by 19 to 28 in copper, TiN and AuAl₂, and in an earlier test by 38 in VN."}, "notes": ["The spectrum is that of independent particles, without local fields or spin–orbit coupling. The free electrons' damping isn't calculated, but taken as 0.1 eV. The transitions between bands are smeared by 0.1 eV, and their lifetimes, which would smooth peaks and dips, are left out.", "A reflectance is a flat surface's at normal incidence, and the colour is that of its mirror reflection in daylight. They and ε are means over polarisations. The film is free-standing and has that mean ε, and the sunlight is AM1.5G. The sphere is far smaller than the wavelength, and a value for a range is a mean over photon energy.", "The lowest plasmon is taken as the first energy at which ε₁ rises through zero with an ε₂ under 2, or under 5 if that zero is sharp. The strongest peak of energy loss can lie far higher. Over 8 eV ε₁ often grazes zero, so the plasmon can be many eV wide, and another zero could have counted. Its energy hasn't been tested against measurement."], "values": {"unscreened_plasma_energy_of_free_electrons_eV": 5.85, "least_unscreened_plasma_energy_over_polarisations_eV": 5.21, "polarisation_of_plasmon_and_onset": "across c", "lowest_plasmon_eV": 15.12, "interband_onset_eV": null, "reflectance_percent": {"450 nm": 60, "550 nm": 64, "633 nm": 64, "650 nm": 64}, "permittivity_at_633_nm": {"ε1": -5.7, "ε2": 22}, "interband_ε2": {"0.5 eV": 20, "0.75 eV": 21, "1 eV": 23, "1.25 eV": 30, "1.5 eV": 27, "2 eV": 22, "3 eV": 8.7, "5 eV": 5.8}, "plasmonic_quality_−ε1/ε2_at_633_nm": 0.25, "colour_CIELAB": {"L*": 84, "a*": -1, "b*": 4, "C*": 4}, "sunlight_absorbed_by_an_opaque_piece_percent": 35, "daylight_through_a_10_nm_film_percent": 23, "width_of_hyperbolic_range_eV": 0.0, "absorption_of_a_small_sphere_in_water_um2_per_um3": {"400 to 700 nm": 20, "700 to 1350 nm": 4.7}, "mean_interband_ε2_from_800_to_2500_nm": 25}, "structure": {"cell": {"a": 4.369, "c": 3.161}, "sites": [["Mg", "2e", 0, 0.5, 0.5], ["Ir", "1a", 0, 0, 0], ["Pd", "1c", 0.5, 0.5, 0]], "relaxed_in": "r²SCAN", "starting_structure": "a calculated one from the Alexandria database"}, "ground_state": {"method": "r²SCAN", "program": "dft", "energy_above_hull_meV_per_atom": 18, "magnetic_order": "none"}, "notes_on_the_results": {"notes": ["The free electrons' plasma energy is 5.85 eV (6.1 across c and 5.2 along c). The plasmon is given for light polarised across c, where the crystal conducts best. That polarisation's ε₁ first rises through zero at 6.88 eV, but with an ε₂ of 2.6 that is too damped to count as a plasmon. With such a loss a zero counts only if its width is under a fifth of its energy, and this one's width is 3.64 eV. The lowest zero that is sharp, or has little loss, is the plasmon at 15.12 eV.", "Up to 8 eV, the mean ε₂ of the transitions between bands has a local peak of 31 at 1.3 eV. For light polarised across c, the ε₂ of the transitions between bands is already over 1 at 0.3 eV, the lowest energy that is looked at, so no onset is given. A clear window, in which it stays under 1 just above the plasmon, is looked for only where the plasmon lies under 5 eV.", "At 633 nm, by axis, ε is −11 + 17i across c and 4.8 + 34i along c. Depending on the polarisation, it reflects 66% across c and 60% along c, a contrast of 6 points.", "The absorption of a small sphere of it in water has no strong, clear peak between 0.5 and 5 eV, but rises to 81 μm² per μm³ by 5 eV. The sphere's plasmon needs ε₁ near −3.5 and a small ε₂.", "From 1.18 eV to 2.02 eV, ε₁ is negative for one polarisation and positive for another, and that is the widest of several such stretches. But to count as hyperbolic it has to be larger in size than ε₂ in both, and no such range is 0.05 eV wide. Within that stretch it comes nearest at 1.70 eV, where ε is −16 + 21i across c and 9.4 + 24i along c."]}, "run_times": {"this_property": ["r²SCAN single point with independent-particle optics (4 atoms, 980 k-points, 490-point k-mesh for the optics, 58 bands, k·p interpolation between the k-points): 27 s on 4 vCPUs (AMD EPYC)."]}}